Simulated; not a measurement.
{"formula": "SrCd2Br6·8H2O", "space_group": "P2_12_12", "property": "relaxed structure and formation energy", "method": {"name": "r²SCAN+rVV10", "program": "dft", "known_error": "On molecular and organic crystals with hydrogen in our tests, none with a Hubbard U, it put 14 formation energies 0.1 eV per atom below their measured enthalpies, and made volumes 5% too small, on average. Its competing phases and elements may have used any of our builds. Put on one zero, their energies agreed within 0.13 meV per atom in nine of ten, but about one magnetic run in fifty ended in another state."}, "notes": ["The hull is built from a list of measured and predicted phases of these elements, in the same method. Most of those were relaxed by a learned potential and then loosely by DFT, which in a few left the potential's cell as it was.", "The formation energy leaves out zero-point energy, which matters with so much hydrogen.", "A label such as O1 counts that element's sites, in the structure's order.", "The gap in r²SCAN+rVV10 is typically 20 to 30% too narrow, by our tests."], "values": {"formation_energy_eV_per_atom": -1.209, "energy_above_hull_meV_per_atom": 0, "cohesive_energy_eV_per_atom": 3.44, "band_gap_eV": 3.68, "gap_is_direct": false, "least_direct_gap_eV": 3.75, "density_g_per_cm3": 3.59, "volume_Å3_per_atom": 13.12, "magnetic_order": "none", "dimensions_of_bonding": 1, "is_polar": false, "nearest_neighbours_Å": {"O–H": 0.97, "H–Br": 2.35, "Sr–O": 2.55, "Cd–Br": 2.73}, "neighbours": {"Sr": "9 O at 2.55 to 2.70 Å", "Cd": "6 Br at 2.73 to 2.88 Å [CdBr₆ octahedron, angles 85 to 97°]", "O1 and O3": "2 H at 0.97 to 0.99 Å (105 to 106° apart) and 1 Sr at 2.55 to 2.64 Å", "O2 and O5": "2 H at 0.97 to 0.99 Å (103 to 106° apart) and 2 Sr at 2.68 to 2.70 Å (Sr–O–Sr 99°)", "O4": "2 H at 0.97 and 0.98 Å (108° apart)", "H1, H4 and H7": "1 O at 0.97 to 0.98 Å, facing 1 Br at 2.35 to 2.40 Å (O–H···Br 160 to 177°)", "H2 and H8": "1 O at 0.99 Å, facing 1 O at 1.65 to 1.70 Å (O–H···O 156 to 164°)", "H3 and H5": "1 O at 0.97 Å, facing 1 Br at 2.54 to 2.61 Å (O–H···Br 144 to 165°)", "H6": "1 O at 0.98 Å, facing 1 O at 1.82 Å (O–H···O 151°)", "Br1": "2 H at 2.40 Å (bonded to other atoms) and 1 Cd at 2.74 Å", "Br2": "1 H at 2.35 Å (bonded to another atom) and 2 Cd at 2.73 and 2.75 Å (Cd–Br–Cd 97°)", "Br3": "3 Cd (1 at 2.81, 1 at 2.83 and 1 at 2.88 Å)"}, "lowest_mixture_of_other_formulas": [{"formula": "SrBr2·6H2O", "space_group": "P321", "share_of_atoms": 0.636, "formation_energy_eV_per_atom": -1.285}, {"formula": "CdBr2", "space_group": "P6_3mc", "share_of_atoms": 0.182, "formation_energy_eV_per_atom": -1.048, "structure_is_from": "the Materials Project"}, {"formula": "H2O", "space_group": "R-3", "share_of_atoms": 0.182, "formation_energy_eV_per_atom": -1.067, "structure_is_from": "the Materials Project"}], "energy_above_that_mixture_meV_per_atom": -7}, "measured": ["Measured: volume 13.69 Å³/atom (293 K, diffraction)."], "structure": {"cell": {"a": 4.09, "b": 24.381, "c": 8.686}, "sites": [["Sr", "2a", 0, 0, 0.1904], ["Cd", "4c", -0.0164, 0.3033, 0.3563], ["O", "2a", 0, 0, 0.4841], ["O", "2b", 0, 0.5, 0.01], ["O", "4c", 0.0128, 0.9113, 1.0159], ["O", "4c", 0.0017, 0.351, 0.8824], ["O", "4c", -0.0038, 0.5613, 0.7048], ["H", "4c", -0.0982, 0.973, 0.5525], ["H", "4c", -0.001, 0.5993, 0.7445], ["H", "4c", -0.0328, 0.5643, 0.5939], ["H", "4c", -0.0194, 0.5311, 0.08], ["H", "4c", 0.0213, 0.0898, 0.9052], ["H", "4c", 0.2036, 0.6391, 0.933], ["H", "4c", 0.0053, 0.3113, 0.8699], ["H", "4c", 0.1932, 0.8851, 1.0371], ["Br", "4c", 0.0319, 0.5854, 0.3089], ["Br", "4c", -0.0144, 0.2152, 0.847], ["Br", "4c", -0.0193, 0.1876, 0.4215]], "relaxed_in": "r²SCAN+rVV10", "before_relaxation": {"source": "a calculated one from the Materials Project", "space_group": "P2_12_12", "cell": {"a": 4.186, "b": 26.102, "c": 8.733}, "sites": [["Sr", "2a", 0, 0, 0.17], ["Cd", "4c", 0.0353, 0.3069, 0.3633], ["O", "2a", 0, 0, 0.463], ["O", "2b", 0, 0.5, 0.0402], ["O", "4c", 0.0049, 0.9213, 0.991], ["O", "4c", 0.0296, 0.3476, 0.8874], ["O", "4c", 0.034, 0.5606, 0.7379], ["H", "4c", 0.0017, 0.9701, 0.5311], ["H", "4c", 0.0304, 0.5951, 0.787], ["H", "4c", 0.0334, 0.5671, 0.6267], ["H", "4c", 0.0903, 0.5255, 0.1112], ["H", "4c", 0.0942, 0.0938, 0.9], ["H", "4c", 0.1189, 0.6779, 0.8459], ["H", "4c", 0.2004, 0.3271, 0.9342], ["H", "4c", 0.2253, 0.9086, 0.987], ["Br", "4c", 0.0055, 0.5873, 0.3386], ["Br", "4c", 0.0226, 0.2102, 0.8417], ["Br", "4c", 0.0434, 0.1931, 0.416]]}}, "notes_on_the_results": {"notes": ["DFT reaches this structure both by itself and after a learned potential has taken the relaxation's first steps. No distortion of lower symmetry was looked for, except any that an order of spins or orbitals brings, so the crystal may be unstable against one.", "Through its 9 O, Sr shares faces with 2 Sr. Through its 6 Br, Cd shares edges with 4 Cd.", "The strongest bonds, judged by their lengths, form chains and separate H₂O groups, and the shortest contact between those is O–H at 1.65 Å. Between atoms other than H it is O–O at 2.62 Å.", "The formation energy is relative to fcc Sr (ferromagnetic in r²SCAN+rVV10, unlike the real metal; the moments lower that metal by about 8 meV per Sr atom), hcp Cd, O₂ molecules, H₂ molecules and solid Br₂.", "No moments survive from a start with parallel spins.", "The band gap is indirect, from the zone-boundary point k = (0, 0, 0.5) to Γ. The least direct gap lies at Γ. Here k is in the reciprocal axes of the conventional cell."]}, "run_times": {"relaxation_and_ground_state": ["The learned potential PET-MAD, first guess at the structure, which DFT may not use (66 atoms): 28 s on 4 vCPUs (Intel Xeon).", "r²SCAN+rVV10 single point, 2 runs (66 atoms, 18 k-points, spin-polarised): 30 to 39 s each on 16 vCPUs (AMD EPYC).", "r²SCAN+rVV10 relaxation, 4 runs (66 atoms): from 17 s (15 k-points, 2 steps) to 66 s (15 k-points, 13 steps) on 16 vCPUs (AMD EPYC), summing to 2.9 min.", "r²SCAN+rVV10 single point with band energies, 2 runs (66 atoms, 18 k-points): 36 s (bands at 16 k-points) and 48 s (bands at 37 k-points) on 16 vCPUs (AMD EPYC).", "Together these used 89 vCPU-minutes."]}}